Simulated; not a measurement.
{"material": "amorphous SiO₂/largely crystalline HfO₂ with an oxide layer of 75% Ge and 25% Th", "family": "dipole layers between amorphous silica and largely crystalline hafnia", "design": {"dopant": "Ge", "codopant": "Th", "share": 25}, "added_cations_1e14_per_cm2": {"Ge": 5.44, "Th": 1.81}, "method": "Learned potentials made this structure. NEP89 quenched the two films, and PET-MAD relaxed them, and then, with every mass set to 25 u, melted the middle of the stack at 5000 K, held it at 3200 K for 4.5 ps, cooled it to 1400 K in 9 ps and then to 100 K, and relaxed it. r²SCAN at 500 eV (PAW, Γ point, dipole correction) then relaxed it for up to 12 steps, towards 0.12 eV/Å. Atoms tagged 0 stayed where the potentials put them, and those tagged 2 moved as one body. The undoped stacks' and crystalline oxides' values were calculated beforehand in the DFT code, with the same PAW files. A threshold shift is the vacuum step of a blank, which is the same stack with a layer of HfO₂, less this stack's.", "check_against_measurements": "This method missed its check: for six elements, differences between mean shifts were 0.32 V off, where 0.25 was allowed and predicting no change gives 0.44. That supports a large change's direction, and not its size. The other quantities are unchecked. No measured shift was compared for Ge. No measured shift was compared for Th.", "limits": "There is no silicon channel, gate metal or fixed charge, and the layer was put at the interface by hand. The potentials have no explicit long-range electrostatics. PET-MAD's energies favour large dipoles more than r²SCAN's do, so it probably exaggerates differences between layers. The slab's free faces can set its gap. The melt's height is fixed by an assumed volume for each oxide, which the added thickness mostly repeats.", "note": "This is one small glass. Its step scatters from glass to glass by 0.6 to 1.2 V, depending on the layer, so only the mean of many is a prediction. A state's shares are as the DFT code divides it among the atoms, and another division would give other shares.", "zero_of_the_shifts": "The blank only adds HfO₂ to HfO₂, which should shift nothing, yet its vacuum step lies 0.26 ± 0.05 V from that of the stack with no layer, for an unknown cause. So the zero of these shifts is unsure by about that much, and those from the blank were mostly more negative than the measured ones. This layer's mean shift is negative from the blank and positive from the stack with no layer, so the calculation doesn't show which way it moves a threshold.", "threshold_shift_of_all_cells_V": {"mean": -0.106, "standard_error": 0.07, "cells": 124, "mean_from_the_stack_with_no_layer": 0.166}, "r2SCAN": {"vacuum_step_hafnia_less_silica_eV": 1.541, "slab_gap_eV": 1.822, "highest_filled_state_shares": {"O": 0.95, "Si": 0.0, "Hf": 0.04, "Ge": 0.0, "Th": 0.0}, "lowest_empty_state_shares": {"O": 0.57, "Si": 0.07, "Hf": 0.0, "Ge": 0.36, "Th": 0.0}, "threshold_shift_V": -1.995, "largest_force_left_eV_per_angstrom": 0.33, "dopants": {"Ge": {"effective_coordination_number": 3.94, "oxygen_bond_angstrom": 1.77, "share_of_its_oxygens_on_Si": 0.19, "share_of_its_oxygens_on_Hf": 0.57}, "Th": {"effective_coordination_number": 5.7, "oxygen_bond_angstrom": 2.319, "share_of_its_oxygens_on_Si": 0.25, "share_of_its_oxygens_on_Hf": 0.58}}, "Si_O_Si_bridges": 44, "oxygens_on_one_Si": 8, "O_O_bonds": 0}, "structure_from_the_learned_potentials": {"cell_angstrom": [10.5, 10.5, 30.0], "elements": "O O Si Si Si O O O Si O O Si O O Si O Si O Si Si O O O O O Si O Si O O O O Si O Si Si O O Si O O O O Si O O O O O O Si O O Si O O O O O O Si O Si O Si Si O O O Si Si O O O O O O O Hf O O Hf O Hf O Hf Hf O Hf O Hf Hf O O Hf O O O Hf O O O O O O Hf O O Hf O O Hf O O Hf O Hf O Hf O Hf Hf Hf O Hf O Hf O O O Hf O O O O O O O O O Hf O O Hf O Ge O O Ge O O Ge O Ge O O Ge O O O O Ge O O O Th Th O", "tags": "111000111001100110111010000111100000001000100111101011110011111010111000221111211121221112211211222122211221112111112111122122111212121122111112111111111111111111111111", "positions_angstrom": [[5.059, 9.173, 11.044], [9.72, 0.852, 10.728], [0.756, 6.321, 11.235], [5.177, 0.056, 7.128], [10.236, 8.836, 7.513], [8.065, 0.122, 8.827], [2.765, 3.12, 13.17], [1.955, 10.133, 10.51], [5.238, 0.752, 14.424], [1.141, 4.42, 7.907], [4.697, 5.555, 5.947], [1.539, 3.251, 12.09], [5.526, 1.98, 13.282], [2.021, 5.082, 5.542], [1.091, 3.98, 6.341], [1.454, 7.71, 11.711], [4.563, 8.918, 12.608], [6.965, 6.523, 7.09], [9.123, 10.089, 9.918], [4.82, 4.792, 9.735], [1.082, 6.292, 9.656], [5.476, 10.496, 8.69], [8.024, 6.874, 9.465], [4.266, 1.364, 6.728], [8.49, 2.088, 7.098], [3.159, 6.142, 6.073], [2.283, 10.496, 5.757], [5.332, 0.02, 10.242], [1.211, 4.853, 11.855], [1.898, 2.422, 10.689], [5.241, 6.108, 10.558], [9.384, 10.019, 6.718], [2.674, 8.983, 6.271], [4.204, 9.258, 6.848], [2.622, 1.268, 6.741], [8.585, 3.684, 6.754], [8.774, 4.814, 7.934], [2.877, 6.382, 7.66], [2.409, 1.072, 9.939], [6.706, 0.15, 6.521], [2.934, 7.616, 5.389], [1.292, 8.655, 7.102], [0.544, 10.176, 12.64], [8.154, 0.487, 7.249], [1.854, 2.555, 6.162], [8.526, 9.016, 10.972], [3.215, 4.705, 9.599], [8.796, 0.87, 13.279], [5.332, 3.568, 10.679], [9.471, 7.399, 7.321], [3.327, 2.815, 14.71], [7.084, 4.106, 6.163], [7.232, 7.131, 12.016], [10.058, 0.94, 12.324], [6.466, 0.958, 10.933], [6.168, 5.05, 12.888], [10.009, 3.853, 5.908], [5.543, 4.683, 8.311], [3.055, 9.428, 12.756], [9.676, 6.543, 11.447], [8.401, 7.399, 10.94], [4.604, 3.609, 15.178], [1.69, 9.3, 11.922], [2.164, 1.002, 8.3], [5.797, 6.36, 12.058], [2.068, 5.464, 8.723], [0.261, 2.406, 12.647], [4.048, 1.114, 10.517], [3.703, 1.183, 14.856], [8.352, 6.4, 7.953], [6.032, 5.204, 6.837], [10.206, 9.215, 9.094], [9.372, 3.332, 22.967], [1.866, 10.193, 22.348], [7.563, 8.713, 17.94], [1.966, 1.753, 20.897], [6.621, 6.459, 15.566], [9.398, 6.014, 14.22], [3.309, 8.593, 22.796], [7.028, 0.668, 19.672], [4.655, 1.444, 20.818], [6.177, 6.914, 17.53], [9.951, 8.677, 24.611], [5.884, 3.757, 21.748], [1.897, 1.598, 24.273], [3.078, 1.557, 22.61], [6.01, 3.846, 16.674], [4.989, 5.732, 21.775], [7.532, 5.368, 14.33], [4.126, 3.375, 22.762], [8.684, 1.414, 22.762], [3.51, 8.591, 18.815], [9.608, 10.016, 19.254], [6.808, 4.749, 23.507], [6.01, 10.478, 21.532], [4.339, 0.53, 18.195], [9.763, 7.027, 22.725], [7.21, 7.74, 24.538], [5.934, 6.613, 23.586], [10.204, 7.831, 16.47], [9.877, 10.168, 22.471], [1.502, 3.549, 22.473], [1.978, 8.645, 24.426], [10.244, 5.099, 20.825], [0.48, 8.557, 20.791], [0.623, 6.919, 24.186], [1.72, 6.808, 22.488], [2.118, 2.912, 15.817], [5.832, 7.371, 20.689], [2.421, 4.931, 20.624], [1.889, 5.024, 24.496], [6.277, 10.37, 17.831], [5.307, 9.244, 19.863], [6.008, 2.329, 17.938], [0.699, 0.007, 20.614], [9.333, 3.399, 19.023], [8.717, 5.236, 22.727], [5.104, 8.643, 17.295], [0.773, 3.315, 20.277], [1.315, 4.394, 18.258], [1.074, 6.816, 20.421], [3.02, 5.169, 22.787], [0.509, 3.381, 24.167], [5.035, 3.893, 19.872], [8.379, 8.536, 23.133], [9.893, 1.416, 24.454], [3.406, 5.079, 18.836], [3.26, 2.911, 18.438], [10.023, 3.219, 16.193], [7.376, 10.33, 23.13], [8.571, 5.214, 19.362], [9.913, 5.207, 24.508], [7.719, 8.87, 20.898], [5.394, 8.384, 22.349], [7.389, 6.827, 22.149], [2.151, 10.024, 19.263], [3.939, 6.76, 23.848], [4.305, 0.017, 23.034], [1.122, 8.059, 14.415], [2.388, 9.226, 16.818], [8.839, 1.45, 19.103], [6.854, 1.999, 22.06], [7.654, 4.513, 20.985], [0.685, 10.266, 24.06], [4.746, 5.272, 17.232], [5.411, 2.173, 11.607], [4.7, 6.757, 19.099], [8.173, 0.836, 17.307], [0.952, 4.084, 16.575], [0.522, 1.61, 18.825], [7.434, 3.576, 15.149], [4.696, 2.183, 19.196], [6.293, 0.748, 15.621], [0.154, 6.742, 15.136], [9.759, 1.698, 20.998], [4.759, 7.341, 12.833], [8.639, 8.516, 19.382], [1.285, 5.5, 15.621], [3.189, 8.036, 20.858], [2.238, 6.887, 18.705], [0.331, 0.205, 15.84], [0.903, 9.048, 15.91], [9.655, 7.037, 19.244], [7.182, 6.755, 19.353], [5.382, 9.85, 13.622], [2.163, 0.969, 17.472], [8.798, 1.579, 15.377], [7.421, 4.984, 17.631]]}, "structure_after_r2SCAN": {"cell_angstrom": [10.5, 10.5, 30.0], "elements": "O O Si Si Si O O O Si O O Si O O Si O Si O Si Si O O O O O Si O Si O O O O Si O Si Si O O Si O O O O Si O O O O O O Si O O Si O O O O O O Si O Si O Si Si O O O Si Si O O O O O O O Hf O O Hf O Hf O Hf Hf O Hf O Hf Hf O O Hf O O O Hf O O O O O O Hf O O Hf O O Hf O O Hf O Hf O Hf O Hf Hf Hf O Hf O Hf O O O Hf O O O O O O O O O Hf O O Hf O Ge O O Ge O O Ge O Ge O O Ge O O O O Ge O O O Th Th O", "tags": "111000111001100110111010000111100000001000100111101011110011111010111000221111211121221112211211222122211221112111112111122122111212121122111112111111111111111111111111", "positions_angstrom": [[4.825, 9.173, 10.956], [9.569, 0.826, 10.824], [0.66, 6.371, 11.207], [5.177, 0.056, 7.128], [10.236, 8.836, 7.513], [8.065, 0.122, 8.827], [2.6, 3.197, 13.116], [1.81, 10.209, 10.56], [4.984, 0.776, 14.337], [1.141, 4.42, 7.907], [4.697, 5.555, 5.947], [1.393, 3.308, 12.038], [5.487, 2.062, 13.319], [2.021, 5.082, 5.542], [1.091, 3.98, 6.341], [1.216, 7.805, 11.718], [4.393, 8.939, 12.541], [6.965, 6.523, 7.09], [9.094, 10.066, 9.945], [4.793, 4.754, 9.729], [1.112, 6.348, 9.643], [5.476, 10.496, 8.69], [7.969, 6.864, 9.435], [4.266, 1.364, 6.728], [8.49, 2.088, 7.098], [3.159, 6.142, 6.073], [2.283, 10.496, 5.757], [5.202, 0.038, 10.232], [1.128, 4.906, 11.772], [1.785, 2.478, 10.636], [5.11, 6.083, 10.556], [9.384, 10.019, 6.718], [2.674, 8.983, 6.271], [4.204, 9.258, 6.848], [2.622, 1.268, 6.741], [8.585, 3.684, 6.754], [8.774, 4.814, 7.934], [2.877, 6.382, 7.66], [2.322, 1.112, 9.96], [6.706, 0.15, 6.521], [2.934, 7.616, 5.389], [1.292, 8.655, 7.102], [0.418, 10.288, 12.733], [8.154, 0.487, 7.249], [1.854, 2.555, 6.162], [8.477, 8.966, 10.948], [3.196, 4.63, 9.544], [8.649, 1.028, 13.43], [5.383, 3.515, 10.6], [9.471, 7.399, 7.321], [3.029, 2.768, 14.664], [7.084, 4.106, 6.163], [7.07, 7.124, 11.92], [9.882, 1.03, 12.438], [6.362, 0.898, 10.972], [5.883, 5.066, 12.949], [10.009, 3.853, 5.908], [5.543, 4.683, 8.311], [2.884, 9.388, 12.786], [9.567, 6.479, 11.404], [8.3, 7.359, 10.937], [4.24, 3.587, 15.257], [1.506, 9.381, 11.975], [2.164, 1.002, 8.3], [5.654, 6.367, 12.061], [2.068, 5.464, 8.723], [0.098, 2.507, 12.56], [3.954, 1.155, 10.478], [3.426, 1.165, 14.542], [8.352, 6.4, 7.953], [6.032, 5.204, 6.837], [10.206, 9.215, 9.094], [8.567, 3.355, 23.299], [1.061, 10.216, 22.681], [6.811, 8.769, 18.262], [1.152, 1.751, 21.25], [5.892, 6.33, 15.898], [8.592, 6.121, 14.365], [2.504, 8.616, 23.129], [6.249, 0.739, 20.02], [3.822, 1.432, 21.129], [5.36, 6.904, 17.838], [9.146, 8.7, 24.944], [5.07, 3.765, 22.053], [1.092, 1.621, 24.606], [2.273, 1.58, 22.943], [5.353, 3.804, 17.006], [4.141, 5.742, 22.088], [6.87, 5.264, 14.686], [3.321, 3.398, 23.095], [7.879, 1.437, 23.095], [2.712, 8.652, 19.111], [8.782, 10.085, 19.614], [6.003, 4.772, 23.84], [5.208, 10.505, 21.88], [3.461, 0.476, 18.484], [8.958, 7.05, 23.058], [6.405, 7.763, 24.87], [5.129, 6.636, 23.919], [9.761, 7.43, 16.686], [9.072, 10.191, 22.804], [0.697, 3.572, 22.806], [1.173, 8.668, 24.759], [9.396, 5.157, 21.231], [-0.302, 8.586, 21.15], [-0.182, 6.942, 24.519], [0.915, 6.832, 22.82], [1.764, 2.742, 15.699], [4.951, 7.376, 21.005], [1.501, 4.88, 20.789], [1.084, 5.047, 24.828], [5.47, 10.376, 18.279], [4.556, 9.286, 20.123], [5.085, 2.251, 18.181], [-0.112, 0.021, 20.954], [8.674, 3.497, 19.369], [7.912, 5.26, 23.06], [4.366, 8.65, 17.593], [-0.073, 3.307, 20.776], [0.918, 4.682, 17.763], [0.224, 6.837, 20.763], [2.216, 5.192, 23.12], [-0.296, 3.404, 24.5], [4.22, 3.867, 20.166], [7.574, 8.559, 23.466], [9.088, 1.439, 24.787], [2.517, 5.125, 18.995], [2.338, 2.884, 18.782], [9.709, 2.924, 16.254], [6.572, 10.353, 23.463], [7.771, 5.263, 19.722], [9.108, 5.23, 24.84], [6.9, 8.916, 21.246], [4.589, 8.408, 22.682], [6.563, 6.847, 22.458], [1.278, 10.033, 19.53], [3.134, 6.783, 24.181], [3.5, 0.04, 23.367], [0.425, 8.096, 14.566], [1.69, 9.198, 17.101], [8.068, 1.542, 19.414], [6.028, 2.018, 22.411], [6.834, 4.511, 21.302], [-0.12, 10.289, 24.393], [4.005, 5.169, 17.508], [5.418, 2.194, 11.638], [3.856, 6.776, 19.335], [7.378, 1.002, 17.636], [0.58, 3.99, 16.247], [-0.283, 1.637, 19.181], [6.947, 3.52, 15.588], [3.806, 2.201, 19.515], [5.865, 0.708, 15.634], [-0.443, 6.643, 15.116], [8.947, 1.747, 21.352], [4.63, 7.381, 12.802], [7.821, 8.583, 19.74], [0.609, 5.23, 14.991], [2.484, 8.088, 21.179], [1.391, 6.963, 19.076], [-0.514, -0.051, 16.236], [0.241, 8.86, 16.21], [8.822, 7.094, 19.614], [6.326, 6.782, 19.66], [5.248, 9.941, 13.45], [1.278, 0.985, 17.799], [8.202, 1.437, 15.642], [6.675, 4.935, 18.018]]}, "run_times": ["melt and quench of 2 cells with the learned potential PET-MAD, 64 runs (168 atoms): 2,076 to 5,942 s each on 4 vCPUs (AMD EPYC, Intel Xeon).", "r²SCAN relaxation, 127 runs (168 atoms): 163 to 1,431 s each on 16 vCPUs (AMD EPYC, Intel Xeon).", "HSE06 single point, 4 runs (168 atoms): 518 to 877 s each on 16 vCPUs (AMD EPYC, Intel Xeon)."]}